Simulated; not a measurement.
{"formula": "Au3Al", "space_group": "Immm", "property": "band gap", "method": {"name": "HSE06, without phonons or spin–orbit coupling", "program": "dft", "known_error": "In our tests HSE06 closed several narrow gaps, of up to 0.3 eV, and an optical one of 0.75 eV. A zero can also be false where the real crystal has a lower symmetry."}, "caution": "The crystal's structure or ground state is in some doubt; see the notes after the results.", "structure": {"cell": {"a": 3.561, "b": 4.282, "c": 8.845}, "sites": [["Au", "2a", 0, 0, 0], ["Au", "4j", 0.5, 0, 0.2812], ["Al", "2c", 0.5, 0.5, 0]], "relaxed_in": "r²SCAN", "starting_structure": "a calculated one from the Alexandria database"}, "values": {"band_gap_eV": 0.0, "band_gap_with_spin_orbit_eV": null}, "ground_state": {"method": "r²SCAN", "program": "dft", "energy_above_hull_meV_per_atom": 37, "band_gap_eV": 0.0, "band_gap_with_spin_orbit_eV": 0.0, "magnetic_order": "none"}, "notes_on_the_results": {"notes": ["HSE06 with spin–orbit coupling wasn't run, since so plain a metal would have no gap with it either.", "The remaining notes are on the crystal's structure and ground state.", "Another structure of this formula, one built by analogy with a form of Ag₃Al, in space group R3, lies 8 meV per atom below the crystal."]}, "run_times": {"this_property": ["HSE06 single point with band energies (4 atoms, 243 k-points, bands at 7 k-points): 53 s on 16 vCPUs (AMD EPYC)."]}}